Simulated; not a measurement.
{"material": "amorphous SiO₂/largely crystalline HfO₂ with an oxide layer of 50% Bi and 50% Sn, at 3.6×10¹⁴ cations/cm²", "family": "thinner and thicker dipole layers between amorphous silica and largely crystalline hafnia", "design": {"dopant": "Bi", "codopant": "Sn", "share": 50, "cations": 4}, "added_cations_1e14_per_cm2": {"Bi": 1.81, "Sn": 1.81}, "method": "Learned potentials made this structure. NEP89 quenched the two films, and PET-MAD relaxed them, and then, with every mass set to 25 u, melted the middle of the stack at 5000 K, held it at 3200 K for 4.5 ps, cooled it to 1400 K in 9 ps and then to 100 K, and relaxed it. r²SCAN at 500 eV (PAW, Γ point, dipole correction) then relaxed it for up to 12 steps, towards 0.12 eV/Å. Atoms tagged 0 stayed where the potentials put them, and those tagged 2 moved as one body. The undoped stacks' and crystalline oxides' values were calculated beforehand in the DFT code, with the same PAW files. A threshold shift is the vacuum step of a blank, which is the same stack with a layer of HfO₂, less this stack's. The blank's layer has as many cations as this one. What HSE06 adds to the blank is taken from a blank with eight. No cell was tested for whether bonds still join the silica to the hafnia.", "check_against_measurements": "At this dose the method failed its check. With La, Al and Y, mean shifts from the blank were 0.165 V off, where predicting no shift gives 0.166, though the three came out in the measured order. From the stack with no layer, which wasn't the check's zero, they were 0.05 V off. The measured values were interpolated or scaled from other doses, and the other elements and quantities are unchecked at this one. No measured shift was compared for Bi. No measured shift was compared for Sn.", "limits": "There is no silicon channel, gate metal or fixed charge, and the layer was put at the interface by hand. The potentials have no explicit long-range electrostatics. PET-MAD's energies favour large dipoles more than r²SCAN's do, so it probably exaggerates differences between layers. The slab's free faces can set its gap. The melt's height is fixed by an assumed volume for each oxide, which the added thickness mostly repeats.", "note": "This is one small glass. Its step scatters from glass to glass by 0.6 to 1.2 V, depending on the layer, so only the mean of many is a prediction. A state's shares are as the DFT code divides it among the atoms, and another division would give other shares.", "zero_of_the_shifts": "The blank only adds HfO₂ to HfO₂, which should shift nothing, yet its vacuum step lies 0.21 ± 0.05 V from that of the stack with no layer, for an unknown cause. So the zero of these shifts is unsure by about that much, and those from the blank were mostly more negative than the measured ones. This layer's mean shift is negative from the blank and positive from the stack with no layer, so the calculation doesn't show which way it moves a threshold.", "threshold_shift_of_all_cells_V": {"mean": -0.192, "standard_error": 0.061, "cells": 123, "mean_from_the_stack_with_no_layer": 0.01}, "r2SCAN": {"vacuum_step_hafnia_less_silica_eV": -1.006, "slab_gap_eV": 3.645, "highest_filled_state_shares": {"O": 0.94, "Si": 0.0, "Hf": 0.05, "Bi": 0.0, "Sn": 0.0}, "lowest_empty_state_shares": {"O": 0.57, "Si": 0.03, "Hf": 0.08, "Bi": 0.03, "Sn": 0.3}, "threshold_shift_V": -0.441, "largest_force_left_eV_per_angstrom": 0.113, "dopants": {"Bi": {"effective_coordination_number": 3.14, "oxygen_bond_angstrom": 2.158, "share_of_its_oxygens_on_Si": 0.17, "share_of_its_oxygens_on_Hf": 0.67}, "Sn": {"effective_coordination_number": 4.86, "oxygen_bond_angstrom": 2.038, "share_of_its_oxygens_on_Si": 0.22, "share_of_its_oxygens_on_Hf": 0.78}}, "Si_O_Si_bridges": 45, "oxygens_on_one_Si": 6, "O_O_bonds": 0}, "structure_from_the_learned_potentials": {"cell_angstrom": [10.5, 10.5, 28.0], "elements": "O Si O O O O Si O O O Si O O Si O O Si Si Si O O Si O O O Si Si O Si O O O Si O O Si Si O O Si O Si O Si O O O O Si Si O O Si O O Si O O Si O O O O O O O Si O O O Si O O O Hf O O O O O Hf O O Hf O O Hf O O O Hf O O O Hf O O O Hf O Hf O O O O O O O O O O O Hf O O Hf Hf Hf O O Hf O O Hf Hf Hf Hf Hf Hf Hf O O O Hf Hf Hf O O O O O O Hf O O Bi O Sn Sn O O O Bi O O", "tags": "01001000101100110111010010110011010010011000100000010010000101110110111111221222111211221221211221211122211212222211212222212122211111112111121211111111111", "positions_angstrom": [[7.891, 5.193, 6.336], [9.256, 1.752, 10.378], [6.822, 0.282, 8.066], [1.609, 0.13, 8.016], [1.723, 1.655, 10.33], [0.536, 1.276, 5.894], [8.693, 3.921, 7.0], [8.406, 7.182, 8.037], [4.188, 8.886, 12.184], [0.491, 7.145, 7.929], [8.986, 4.647, 10.109], [7.752, 1.891, 9.861], [2.058, 3.404, 5.386], [9.74, 7.282, 8.976], [9.821, 6.046, 10.056], [7.235, 9.166, 9.984], [4.563, 2.6, 8.274], [4.273, 7.417, 11.542], [2.198, 5.136, 11.475], [7.527, 5.016, 10.668], [5.439, 8.671, 7.769], [8.664, 9.337, 10.791], [3.94, 5.146, 5.247], [1.858, 6.798, 5.656], [2.383, 5.358, 9.875], [4.308, 0.776, 5.946], [5.974, 5.274, 10.882], [3.337, 6.16, 12.245], [6.03, 9.64, 8.919], [7.02, 7.79, 5.863], [6.032, 0.287, 12.512], [3.646, 1.02, 11.883], [7.302, 1.797, 8.332], [9.767, 8.686, 9.766], [4.41, 7.724, 5.501], [0.564, 7.515, 6.333], [8.87, 7.952, 13.662], [9.622, 7.086, 5.705], [4.414, 2.258, 5.197], [3.076, 2.222, 10.989], [9.193, 0.356, 11.231], [1.221, 1.483, 8.818], [6.127, 2.892, 8.372], [3.434, 6.524, 5.983], [5.391, 4.175, 11.895], [3.928, 3.719, 7.32], [5.436, 10.142, 5.588], [4.317, 1.161, 7.537], [8.194, 6.815, 6.457], [3.628, 3.622, 5.731], [8.135, 2.38, 7.048], [5.608, 5.61, 14.398], [0.884, 2.815, 6.315], [3.536, 6.479, 7.593], [10.117, 1.432, 9.047], [1.424, 10.497, 6.394], [8.848, 4.271, 8.561], [2.868, 0.084, 5.658], [5.616, 8.594, 6.152], [9.603, 3.303, 10.889], [0.703, 9.109, 6.076], [5.756, 6.771, 11.552], [3.709, 6.076, 18.766], [4.937, 10.198, 9.998], [10.112, 3.799, 6.227], [3.999, 2.612, 9.754], [3.67, 6.131, 9.148], [1.507, 2.741, 7.831], [5.049, 5.328, 9.513], [8.713, 8.461, 12.134], [4.777, 10.347, 11.631], [3.728, 7.515, 10.016], [8.73, 7.076, 16.664], [3.46, 8.885, 18.565], [10.08, 0.663, 21.274], [8.333, 10.047, 20.987], [10.353, 0.691, 19.144], [6.581, 9.725, 22.798], [8.331, 7.323, 20.794], [8.328, 2.074, 20.787], [9.187, 4.363, 17.317], [7.242, 4.93, 16.777], [4.484, 1.548, 16.671], [4.829, 8.578, 22.376], [1.274, 7.425, 17.99], [8.541, 10.35, 16.586], [1.329, 8.579, 22.379], [1.329, 4.801, 20.989], [6.484, 6.19, 19.171], [4.829, 10.048, 20.984], [8.329, 3.325, 22.373], [9.442, 5.641, 18.942], [8.33, 4.798, 20.987], [7.405, 8.127, 14.366], [8.32, 7.284, 18.663], [3.081, 2.032, 22.743], [3.084, 7.284, 22.752], [1.124, 6.506, 15.709], [6.58, 5.912, 21.278], [2.773, 0.726, 19.137], [1.429, 2.326, 18.58], [2.303, 4.208, 14.419], [4.827, 4.8, 20.988], [6.576, 7.284, 22.746], [6.579, 2.033, 22.741], [9.657, 8.791, 18.578], [9.043, 2.396, 17.494], [4.826, 7.325, 20.792], [6.924, 8.815, 18.654], [4.827, 2.074, 20.787], [10.076, 2.031, 22.746], [1.329, 10.049, 20.986], [3.079, 0.663, 21.272], [1.326, 7.327, 20.797], [10.024, 8.744, 14.498], [8.411, 0.08, 18.494], [8.331, 8.577, 22.378], [10.48, 8.194, 16.375], [3.078, 9.725, 22.799], [1.326, 2.076, 20.789], [4.828, 3.325, 22.373], [10.081, 9.724, 22.802], [10.077, 7.282, 22.755], [4.338, 4.475, 13.527], [10.079, 5.915, 21.281], [1.519, 9.372, 18.722], [1.328, 3.327, 22.375], [6.581, 0.662, 21.271], [3.078, 5.915, 21.28], [4.765, 1.766, 18.63], [9.88, 4.125, 15.449], [5.934, 3.32, 18.519], [6.552, 0.771, 19.125], [2.132, 5.714, 17.474], [5.383, 4.982, 17.828], [6.913, 6.586, 15.507], [6.579, 4.473, 22.801], [1.038, 9.784, 16.892], [1.549, 1.987, 16.594], [5.554, 7.082, 16.883], [2.762, 3.606, 11.821], [10.079, 4.472, 22.803], [5.086, 7.902, 18.74], [3.077, 4.473, 22.803], [0.839, 4.281, 17.914], [5.89, 0.826, 14.622], [9.207, 6.345, 13.846], [0.446, 5.281, 14.24], [3.147, 2.838, 15.853], [0.837, 5.376, 12.261], [4.52, 2.639, 14.297], [7.584, 1.937, 14.682], [9.449, 1.472, 15.527], [3.775, 4.689, 16.51], [3.191, 3.183, 18.629]]}, "structure_after_r2SCAN": {"cell_angstrom": [10.5, 10.5, 28.0], "elements": "O Si O O O O Si O O O Si O O Si O O Si Si Si O O Si O O O Si Si O Si O O O Si O O Si Si O O Si O Si O Si O O O O Si Si O O Si O O Si O O Si O O O O O O O Si O O O Si O O O Hf O O O O O Hf O O Hf O O Hf O O O Hf O O O Hf O O O Hf O Hf O O O O O O O O O O O Hf O O Hf Hf Hf O O Hf O O Hf Hf Hf Hf Hf Hf Hf O O O Hf Hf Hf O O O O O O Hf O O Bi O Sn Sn O O O Bi O O", "tags": "01001000101100110111010010110011010010011000100000010010000101110110111111221222111211221221211221211122211212222211212222212122211111112111121211111111111", "positions_angstrom": [[7.891, 5.193, 6.336], [9.258, 1.761, 10.368], [6.822, 0.282, 8.066], [1.609, 0.13, 8.016], [1.723, 1.658, 10.327], [0.536, 1.276, 5.894], [8.693, 3.921, 7.0], [8.406, 7.182, 8.037], [4.2, 8.888, 12.182], [0.491, 7.145, 7.929], [8.993, 4.652, 10.107], [7.754, 1.902, 9.855], [2.058, 3.404, 5.386], [9.74, 7.282, 8.976], [9.829, 6.05, 10.05], [7.238, 9.169, 9.98], [4.563, 2.6, 8.274], [4.279, 7.425, 11.531], [2.22, 5.131, 11.462], [7.536, 5.019, 10.663], [5.439, 8.671, 7.769], [8.672, 9.347, 10.775], [3.94, 5.146, 5.247], [1.858, 6.798, 5.656], [2.409, 5.347, 9.864], [4.308, 0.776, 5.946], [5.983, 5.286, 10.865], [3.349, 6.162, 12.233], [6.03, 9.64, 8.919], [7.02, 7.79, 5.863], [6.049, 0.303, 12.482], [3.647, 1.012, 11.878], [7.302, 1.797, 8.332], [9.769, 8.698, 9.741], [4.41, 7.724, 5.501], [0.564, 7.515, 6.333], [8.917, 7.972, 13.639], [9.622, 7.086, 5.705], [4.414, 2.258, 5.197], [3.081, 2.216, 10.988], [9.203, 0.364, 11.213], [1.221, 1.483, 8.818], [6.127, 2.892, 8.372], [3.434, 6.524, 5.983], [5.388, 4.188, 11.87], [3.928, 3.719, 7.32], [5.436, 10.142, 5.588], [4.317, 1.161, 7.537], [8.194, 6.815, 6.457], [3.628, 3.622, 5.731], [8.135, 2.38, 7.048], [5.653, 5.619, 14.347], [0.884, 2.815, 6.315], [3.536, 6.479, 7.593], [10.115, 1.443, 9.033], [1.424, 10.497, 6.394], [8.848, 4.271, 8.561], [2.868, 0.084, 5.658], [5.616, 8.594, 6.152], [9.61, 3.306, 10.884], [0.703, 9.109, 6.076], [5.764, 6.786, 11.528], [3.752, 6.12, 18.696], [4.936, 10.192, 9.994], [10.112, 3.799, 6.227], [4.0, 2.608, 9.753], [3.683, 6.133, 9.143], [1.507, 2.741, 7.831], [5.075, 5.347, 9.486], [8.746, 8.467, 12.108], [4.784, 10.348, 11.627], [3.73, 7.52, 10.008], [8.776, 7.087, 16.62], [3.499, 8.932, 18.503], [10.103, 0.709, 21.222], [8.356, 10.093, 20.936], [10.378, 0.72, 19.093], [6.604, 9.771, 22.747], [8.354, 7.369, 20.744], [8.351, 2.119, 20.736], [9.23, 4.407, 17.271], [7.274, 4.96, 16.729], [4.521, 1.575, 16.627], [4.852, 8.623, 22.325], [1.316, 7.452, 17.942], [8.548, 10.4, 16.541], [1.352, 8.625, 22.328], [1.352, 4.846, 20.938], [6.509, 6.228, 19.119], [4.852, 10.094, 20.933], [8.352, 3.37, 22.322], [9.476, 5.687, 18.897], [8.353, 4.844, 20.936], [7.456, 8.158, 14.344], [8.342, 7.32, 18.617], [3.104, 2.078, 22.692], [3.107, 7.329, 22.7], [1.174, 6.523, 15.652], [6.603, 5.958, 21.227], [2.789, 0.759, 19.087], [1.448, 2.354, 18.529], [2.315, 4.213, 14.38], [4.85, 4.846, 20.937], [6.599, 7.33, 22.695], [6.602, 2.078, 22.69], [9.689, 8.814, 18.517], [9.093, 2.449, 17.452], [4.849, 7.37, 20.74], [6.956, 8.86, 18.604], [4.85, 2.119, 20.736], [10.099, 2.077, 22.695], [1.352, 10.094, 20.935], [3.102, 0.709, 21.221], [1.349, 7.372, 20.746], [10.067, 8.77, 14.468], [8.426, 0.101, 18.451], [8.354, 8.622, 22.326], [10.52, 8.216, 16.343], [3.101, 9.771, 22.748], [1.349, 2.122, 20.738], [4.851, 3.37, 22.322], [10.104, 9.769, 22.751], [10.1, 7.327, 22.704], [4.362, 4.491, 13.513], [10.102, 5.96, 21.23], [1.548, 9.407, 18.682], [1.351, 3.372, 22.324], [6.604, 0.707, 21.22], [3.101, 5.96, 21.229], [4.799, 1.806, 18.592], [9.897, 4.143, 15.396], [5.961, 3.359, 18.485], [6.573, 0.812, 19.071], [2.169, 5.746, 17.421], [5.423, 5.014, 17.78], [6.946, 6.608, 15.465], [6.602, 4.518, 22.75], [1.068, 9.814, 16.856], [1.581, 2.011, 16.544], [5.589, 7.122, 16.82], [2.772, 3.601, 11.811], [10.102, 4.518, 22.752], [5.111, 7.938, 18.686], [3.1, 4.518, 22.752], [0.87, 4.314, 17.859], [5.926, 0.843, 14.595], [9.259, 6.369, 13.803], [0.476, 5.298, 14.205], [3.18, 2.858, 15.817], [0.854, 5.369, 12.232], [4.541, 2.64, 14.256], [7.603, 1.983, 14.642], [9.468, 1.523, 15.492], [3.816, 4.713, 16.448], [3.211, 3.212, 18.567]]}, "run_times": ["melt and quench of 2 cells with the learned potential PET-MAD, 64 runs (155 atoms): 1,879 to 5,284 s each on 4 vCPUs (AMD EPYC, Intel Xeon).", "r²SCAN relaxation, 128 runs (155 atoms): 81 to 1,087 s each on 16 vCPUs (AMD EPYC, Intel Xeon).", "HSE06 single point, 4 runs (155 atoms): 502 to 830 s each on 16 vCPUs (AMD EPYC, Intel Xeon)."]}